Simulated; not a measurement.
{"formula": "Sr4AlNbO8", "space_group": "P2_1/c", "property": "point defect", "of": {"defect": "Mg on Al's site"}, "method": {"name": "r²SCAN supercell at one k-point, searched from several starting structures in PBEsol, corrected for its size, and set against HSE06's band edges", "program": "VASP 6.6.1, with our DFT code for the band edges and the permittivity, and pydefect 0.10.1 for the correction", "known_error": "Twenty-four acceptors' levels were 0.26 eV from measured ones on average, and mostly too deep; formation energies were 0.5 eV off for Schottky and Frenkel pairs, nearly all in halides, and a like calculation of neutral oxygen vacancies was 0.8 eV off."}, "notes": ["Charges from +1 to −1 were calculated, in a supercell of 112 atoms whose images lie 9.2 Å apart. There, at one mean-value k-point, away from Γ, VASP relaxed ten defect structures with PBEsol, and then, with r²SCAN, the best at each charge that the defect held. A relaxation stops, often at its first step in the second functional, once it is predicted to gain under 4 meV more in the first or 8 meV in the second, and that gain is counted. One that runs out of steps may have up to 50 meV left. The size correction (after Kumagai and Oba) uses a static permittivity of 16 to 43 by axis.", "This Mg has no valence electron left to give once the defect's charge is −1, so at +1 the further holes are on the host's atoms. Only the nearest neighbours are listed, so longer bonds may be left out.", "The remaining notes are on the crystal's structure and ground state.", "In a wide-gap oxide of Ti, V, Nb, Ta, Mo or W, the gap in r²SCAN is typically 0 to 15% below the measured edge of absorption, by our tests."], "caution": "Some of these results are doubtful; see the notes after them.", "structure": {"cell": {"a": 7.175, "b": 5.821, "c": 19.715, "beta": 97.55}, "sites": [["Sr", "4e", 0.0019, 0.2499, 0.3651], ["Sr", "4e", 0.2115, 0.2205, 0.5463], ["Sr", "4e", 0.3611, 0.7162, 0.7906], ["Sr", "4e", 0.4738, 0.7516, 0.0966], ["Al", "4e", 0.2321, 0.7163, 0.4428], ["Nb", "4e", 0.1609, 0.2406, 0.7111], ["O", "4e", 0.0026, 0.5108, 0.7442], ["O", "4e", 0.049, 0.7099, 0.8747], ["O", "4e", 0.1604, 0.699, 0.0219], ["O", "4e", 0.2526, 0.0844, 0.9431], ["O", "4e", 0.2885, 0.0333, 0.1617], ["O", "4e", 0.2964, 0.5097, 0.1786], ["O", "4e", 0.3212, 0.2239, 0.2948], ["O", "4e", 0.439, 0.6589, 0.9216]], "relaxed_in": "r²SCAN", "starting_structure": "a calculated one from the Materials Project"}, "values": {"stable_charges": null, "transition_levels": null, "formation_energy_with_fermi_level_at_valence_band_top_eV": null, "formation_energy_with_fermi_level_in_mid_gap_eV": null}, "ground_state": {"method": "r²SCAN", "program": "our DFT code", "energy_above_hull_meV_per_atom": 5, "magnetic_order": "none"}, "notes_on_the_results": {"notes": ["The band edges are HSE06's, by our DFT code, 4.6 eV apart. Aligned by the mean electrostatic potential, HSE06's valence-band top lies 0.76 eV below r²SCAN's, and its conduction-band bottom 0.30 eV above r²SCAN's, whose gap is 3.54 eV with the supercell's settings. Unless it is said below, a deep level stays put while those edges move, so its depth changes by that edge's shift.", "The defect's levels aren't settled, since at a charge of −1 a run didn't finish or didn't settle.", "The study goes on without counting those runs of the defect, so none of the numbers below is settled. As the Fermi level rises through the gap, the defect's charge goes from +1 to 0, then −1. (+1/0) isn't settled: it comes out 0.80 eV above the valence-band top and 3.80 eV below the conduction-band bottom, but would move towards the trapped hole's level by as much as that one is too deep. The crossing (+1/−1) doesn't depend on that, and lies 1.06 eV above the valence-band top. (0/−1) lies 1.32 eV above the valence-band top and 3.28 eV below the conduction-band bottom: its hole traps itself on a single O (one with 1 Mg and 3 Sr neighbours). That comes from the closed shell's own orbital, counted from the band edge, which avoids the self-interaction that spreads such a carrier. This level moves with that edge, so HSE06's shift is no part of its depth.", "At a charge of −1, it has 4 O at 1.90 to 1.97 Å, where Al had 4 O at 1.75 to 1.80 Å. At a charge of +1, it has 4 O at 1.85 to 1.94 Å, where Al had 4 O at 1.75 to 1.80 Å, and lies 0.3 Å off the site, and one O atom has moved 1.3 Å off its site, and two O have formed a bond of 1.53 Å. At a charge of 0 the defect has the trapped hole. 79% of its orbital is on one O, with 8% on another O nearby. The first O's bond to Mg, of 1.90 Å, lengthens by 0.04 Å, and its 3 bonds to Sr, of 2.42 to 2.48 Å, lengthen by between 0.15 and 0.23 Å.", "Formation energy, not settled: 0.80 eV with the Fermi level in mid-gap (0.98 eV at the valence-band top and −1.50 eV at the conduction-band bottom), under the conditions of growth that favour the defect most, with chemical potentials, counted from the elements at 0 K, of −4.85 eV for Mg and −7.17 eV for Al, in equilibrium with O₂ gas at 1000 K and 1 bar, solid SrO from the Materials Project, solid Sr₂AlNbO₆ from the Materials Project, solid MgO from the Materials Project and solid Sr₃MgNb₂O₉ from our own calculations. Where the energy is below zero, the defect would form until it had moved the Fermi level. These energies put the crystal 5 meV per atom above its competing phases of other formulas, which is within the functional's error, so it is taken as level with them, which narrows the chemical potentials' range or fixes them.", "At a charge of 0 the defect can capture an electron from the conduction-band bottom, which frees 3.28 eV. Its luminescence isn't settled, since its levels aren't, so these numbers are only for information. The atoms then move, by 3.3 amu^½ Å in mass-weighted distance, and give 1.08 eV to phonons, so the emission peaks at 2.20 eV. Of that relaxation, 0.30 eV is the correction for the cell's size, mostly for the ions' polarisation beyond it. The motion and its forces are only those within the cell. By the forces that set off that motion, the phonons' mean energy is 53 meV, and so the Huang–Rhys factor is 20. That makes the band 0.57 eV wide at half its height in the cold, and 0.64 eV at 300 K. The two states' parabolas cross 1.1 eV up, which is the classical barrier to capture without light. Any error in HSE06's gap passes into these energies.", "At a charge of −1 at least one starting structure didn't settle, or rearranged the whole cell, and is left out."]}, "run_times": {"this_property": ["Our DFT code, r²SCAN single point (56 atoms, 12 k-points): 9 s on 16 vCPUs (AMD EPYC).", "Our DFT code, HSE06 single point with band energies (56 atoms, 8 k-points, bands at 1 k-point): 3.5 min on 32 vCPUs (Intel Xeon).", "Our DFT code, r²SCAN single point with band energies (56 atoms, 24 k-points, bands at 4 k-points): 17 s on 16 vCPUs (AMD EPYC).", "Our DFT code, r²SCAN DFPT Γ-point phonons, permittivity and Born charges with their ground state (56 atoms, 12 k-points, further k-points of its own for the field's response): 4.1 min on 16 vCPUs (AMD EPYC).", "pydefect, finite-size charge corrections, 16 runs: 2 to 4 s each on 4 vCPUs (Intel Xeon), summing to 42 s.", "Its runs, timed or not, include those on the perfect crystal, and any on an element, but not those behind its hull of competing phases."]}}